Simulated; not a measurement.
{"step": "the O vacancy + H₂ → 2 H on its cations", "site": "a vacancy of O", "place": "1.6 Å into the amorphous SiO₂ from interface 1, amorphous InGaZnO₄ under amorphous SiO₂", "stack": "amorphous SiO₂ on amorphous InGaZnO₄", "series": ["the reactions of one O vacancy (at O105, a vacancy of O) in a stack of amorphous SiO₂ on amorphous InGaZnO₄, by the reagent", "the step the O vacancy + H₂ → 2 H on its cations, at the O vacancy of amorphous SiO₂ in a stack of amorphous SiO₂ on amorphous InGaZnO₄, by its depth at interface 1, amorphous InGaZnO₄ under amorphous SiO₂"], "model": "The clean cell has 245 atoms and is 11.0 × 11.0 Å in the plane. It repeats 14 Å of amorphous InGaZnO₄ and 12 Å of amorphous SiO₂, with no vacuum. The periodic stack has 14 Å of amorphous InGaZnO₄ and 12 Å of amorphous SiO₂, with two abrupt interfaces and no hydrogen. Both glasses were melted and quenched together, with walls to keep their cations from mixing, on the learned potential NEP89, and then annealed on the learned potential PET-MAD, while a restraint kept the layers from polarising along the normal. This one was chosen from 8 that r²SCAN relaxed, by their energies, gaps, built-in fields and odd coordinations. r²SCAN aged it by keeping whichever of 644 local disturbances lowered it, and relaxed its atoms and its period at a fixed area. The disorder of so small a cell leaves a built-in field of about 0.6 V/nm in the amorphous SiO₂, in r²SCAN. It is one model of many possible local structures.", "method": "Plane-wave PAW DFT in our DFT code, with waves that fade out about a cutoff of 510 eV and end at 561, the one k-point (¼, ¼, ¼) and 0.01 eV of Gaussian smearing. A model of springs sketched routes for this step, with its possible partners and the sides from which they meet. PET-MAD and another learned potential followed those, and proposed 3 routes. The meta-GGA r²SCAN took a single point at each one's top, and relaxed the ends of each, with all atoms free in a fixed lattice. It ran a climbing-image nudged elastic band of five inner images on 2 of them, and the one with about the lowest top is given, with a preference for the named bonds and for low ends. The screened hybrid HSE06 then relaxed that route's ends and band again. The values in the double range-separated hybrid HISS are single points on HSE06's structures. The values in r²SCAN+rVV10 and the GGA RPBE are single points on r²SCAN's structures. The periodic images of each stage's fitted dipole are removed by this study's own model of layered dielectrics. Every functional's start, top and end were solved with a search for lower electronic states. This is one step at one site of one model, and another mechanism can be lower. The energies have no vibrations, tunnelling or temperature.", "known_errors": "Against 10 measured activation energies of H₂'s reaction with dangling bonds and of the H's loss, with zero-point terms, HSE06 was 0.35 eV off on average (16% of their size). That missed our marks, but beat predicting no change between like cases. The others' mean misses were: HISS 0.36 eV (17%), r²SCAN 0.39 eV (18%). At the Si and Ge of a channel, its barriers counted from H₂ in the gas were on average 0.33 eV too low (21%), and its energies to free an H atom 0.48 eV too high (18%). Some of the measured barriers count from H₂ dissolved in the oxide, which could move that first error by 0.1 eV (6%) either way. Those are all in Si, SiGe, SiC or SiO₂, and no other material's, passivant's or step's energy was checked. In 162 cases drawn at random, a wider search from another seed found a top over 0.1 eV lower in r²SCAN for 11, by up to 1.05 eV (65% of its barrier). In 124 cases, VASP's r²SCAN barrier on the same structures differed by 0.01 eV on average (0.9%). A site alone was relaxed once from the clean stack's structure, with no search for lower forms. ", "notes": ["In HSE06 and r²SCAN the step between the relaxed ends differs from its name, as Si149–Si174 also breaks.", "In HSE06 and r²SCAN an atom over 5 Å away moves by over 0.4 Å between the ends, so the energies may include a change in the stack itself.", "The two paths differ in whether In30–O202 changes, so some of the functionals' spread may come from that."], "conventions": "The reaction energy is the end's less the start's. Each is this route's own local minimum, with the reactants or the products side by side, and their lowest form can lie well under it. Atoms keep their numbers in the clean stack, but for added ones and the site's own H, which follow those, and z runs across the layers. Each near atom is given in one periodic image, so a bond may cross the cell's edge. An IAO charge is an atom's charge in our DFT code's intrinsic atomic orbitals.", "bonds_in_HSE06": {"broken": ["In30–O202", "Si149–Si174", "H246–H247"], "formed": ["Si149–H247", "Si174–H246"]}, "barrier_eV": {"HSE06": 1.84, "HISS": 1.92, "r²SCAN": 1.68, "r²SCAN+rVV10": 1.63, "RPBE": 2.09}, "reverse_barrier_eV": {"HSE06": 2.2, "HISS": 2.56, "r²SCAN": 2.08, "r²SCAN+rVV10": 2.05, "RPBE": 1.71}, "reaction_energy_eV": {"HSE06": -0.36, "HISS": -0.64, "r²SCAN": -0.4, "r²SCAN+rVV10": -0.42, "RPBE": 0.38}, "eV over the neutral site alone and H₂ in the gas": {"start": {"HSE06": 0.01, "HISS": 0.0, "r²SCAN": -0.04, "r²SCAN+rVV10": -0.13, "RPBE": 0.11}, "top": {"HSE06": 1.85, "HISS": 1.91, "r²SCAN": 1.65, "r²SCAN+rVV10": 1.5, "RPBE": 2.21}, "end": {"HSE06": -0.35, "HISS": -0.65, "r²SCAN": -0.44, "r²SCAN+rVV10": -0.55, "RPBE": 0.49}}, "agreement_of_the_functionals": {"spread_of_the_barrier": "0.46 eV, or 25% of HSE06's barrier", "all_give_the_reaction_energy_one_sign": false}, "paths": {"HSE06": {"distance_along_it_angstrom": [0.0, 2.1, 4.17, 6.41, 8.47, 10.03, 11.7], "uncorrected_energy_eV": [0.0, 0.03, 0.14, 1.23, 1.84, -0.12, -0.36], "lengths_angstrom": {"In30–O202": [2.3, 2.31, 2.3, 2.27, 2.33, 2.47, 2.98], "Zn56–H246": [6.56, 5.56, 4.11, 3.1, 2.18, 1.88, 2.1], "Si149–Si174": [2.49, 2.49, 2.5, 3.07, 3.44, 3.4, 3.48], "Si149–H247": [4.24, 3.57, 2.99, 2.72, 1.68, 1.47, 1.47], "Si174–H246": [5.02, 4.6, 3.4, 2.87, 2.01, 1.47, 1.46], "H246–H247": [0.74, 0.74, 0.74, 0.74, 0.88, 2.02, 2.06]}}, "r²SCAN": {"distance_along_it_angstrom": [0.0, 2.23, 4.45, 6.48, 8.61, 10.2, 11.71], "uncorrected_energy_eV": [0.0, 0.04, 0.18, 1.09, 1.69, -0.21, -0.4], "lengths_angstrom": {"Zn56–H246": [6.66, 5.51, 3.94, 3.06, 2.16, 1.82, 2.02], "Si149–Si174": [2.49, 2.49, 2.51, 3.14, 3.47, 3.41, 3.48], "Si149–H247": [4.34, 3.54, 3.05, 2.81, 1.69, 1.47, 1.47], "Si174–H246": [5.13, 4.53, 3.3, 2.94, 2.05, 1.48, 1.46], "H246–H247": [0.74, 0.74, 0.74, 0.74, 0.88, 2.03, 2.08]}}}, "hydrogen's_vibrations_in_r²SCAN": {"moving_atoms_with_all_others_held": ["H246", "H247"], "harmonic_modes_per_cm": {"start": [130, 151, 205, 252, 294, 4399], "top": ["380i", 579, 985, 1137, 1430, 2523], "end": [748, 793, 917, 1063, 2221, 2284], "H₂ in the gas": [4437]}, "zero_point_energy_to_add_eV": {"barrier": {"H": 0.076, "D": 0.054}, "top_over_H₂_in_the_gas": {"H": 0.14, "D": 0.1}, "reverse_barrier": {"H": -0.085, "D": -0.06}, "reaction_energy": {"H": 0.161, "D": 0.114}}}, "rates": {"about": "Estimates as (kT/h) exp(−barrier/kT), with any zero-point term above, and with no entropy or tunnelling. They are for atoms that already lie as at that end, so the supply of a reactant isn't in them. A barrier under 0.15 eV has none, nor has a path with no top between its ends, or an end that is held or that lies over a dip. The isotope ratio is from the harmonic partition functions of the modes above. An error of 0.1 eV is a factor of 18 at 125 °C, and of 6 at 400 °C.", "forward at 125 °C": {"log10_per_second": {"HSE06": -11.3, "HISS": -12.3, "r²SCAN": -9.3, "r²SCAN+rVV10": -8.7, "RPBE": -14.5}, "spread_in_decades": 5.8, "rate_over_that_with_D_for_every_moving_H": 1.4}, "forward at 400 °C": {"log10_per_second": {"HSE06": -1.2, "HISS": -1.8, "r²SCAN": 0.0, "r²SCAN+rVV10": 0.4, "RPBE": -3.1}, "spread_in_decades": 3.5, "rate_over_that_with_D_for_every_moving_H": 1.7}, "reverse at 125 °C": {"log10_per_second": {"HSE06": -13.9, "HISS": -18.4, "r²SCAN": -12.3, "r²SCAN+rVV10": -12.0, "RPBE": -7.7}, "spread_in_decades": 10.7, "rate_over_that_with_D_for_every_moving_H": 2.2}, "reverse at 400 °C": {"log10_per_second": {"HSE06": -2.7, "HISS": -5.4, "r²SCAN": -1.8, "r²SCAN+rVV10": -1.6, "RPBE": 1.0}, "spread_in_decades": 6.4, "rate_over_that_with_D_for_every_moving_H": 1.7}}, "electrons_in_HSE06": {"gap of amorphous InGaZnO₄, eV": 2.62, "start": {"iao_charges": {"H246": 0.0, "H247": 0.0, "Si174": 1.33, "Si149": 1.34, "Zn56": 1.54}, "localised orbitals over the valence edge of amorphous InGaZnO₄": [{"eV": 0.53, "spin": "both", "filling": 1.0, "largest_shares": {"O107": 0.22, "Si174": 0.22, "Si149": 0.19, "O243": 0.07}}]}, "top": {"iao_charges": {"H246": 0.02, "H247": -0.03, "Si174": 1.17, "Si149": 1.67, "Zn56": 1.35}, "localised orbitals over the valence edge of amorphous InGaZnO₄": [{"eV": 1.37, "spin": "both", "filling": 1.0, "largest_shares": {"Si174": 0.21, "Zn56": 0.16, "H246": 0.14, "H247": 0.1}}]}, "end": {"iao_charges": {"H246": -0.27, "H247": -0.19, "Si174": 1.61, "Si149": 1.51, "Zn56": 1.54}}}, "ends_in_HSE06": {"start": [{"atom": "H246", "bonds_angstrom": {"H247": 0.744}}, {"atom": "H247", "bonds_angstrom": {"H246": 0.744}}, {"atom": "Si174", "bonds_angstrom": {"O116": 1.627, "O244": 1.629, "O243": 1.649, "Si149": 2.486}, "bond_angles_degrees": [97.7, 105.0, 106.3, 107.6, 114.8, 124.0]}, {"atom": "Si149", "bonds_angstrom": {"O107": 1.58, "O200": 1.633, "O194": 1.665, "Si174": 2.486}, "bond_angles_degrees": [97.2, 106.1, 106.9, 112.0, 113.0, 121.2]}, {"atom": "Zn56", "bonds_angstrom": {"O63": 1.933, "O194": 1.946, "O67": 1.966, "O130": 1.984}, "bond_angles_degrees": [80.7, 90.0, 94.0, 108.9, 131.5, 137.5]}], "end": [{"atom": "H246", "bonds_angstrom": {"Si174": 1.461}}, {"atom": "H247", "bonds_angstrom": {"Si149": 1.47}}, {"atom": "Si174", "bonds_angstrom": {"H246": 1.461, "O116": 1.601, "O243": 1.604, "O244": 1.614}, "bond_angles_degrees": [102.8, 109.2, 109.6, 111.1, 111.2, 112.8]}, {"atom": "Si149", "bonds_angstrom": {"H247": 1.47, "O107": 1.588, "O200": 1.594, "O194": 1.657}, "bond_angles_degrees": [103.3, 106.5, 108.5, 110.4, 112.6, 114.9]}, {"atom": "Zn56", "bonds_angstrom": {"O63": 1.951, "O130": 1.974, "O67": 1.975, "O194": 1.979}, "bond_angles_degrees": [78.6, 85.8, 97.0, 113.9, 135.9, 136.5]}]}, "near_atoms_in_HSE06_angstrom": {"start": {"H247": [0.19, -0.39, 3.18], "H246": [0.66, 0.13, 3.41], "Si149": [-0.96, -0.58, -0.9], "O200": [-1.37, 0.07, 0.54], "O194": [-1.3, 0.57, -2.06], "O107": [-1.82, -1.89, -1.06], "Si174": [1.27, -1.62, -1.26], "O116": [2.58, -1.3, -0.34], "Zn56": [0.33, 0.74, -3.11], "O244": [0.85, -3.16, -0.94], "O177": [2.18, 2.84, -0.8], "Si161": [3.29, -1.56, 1.07], "Si144": [-2.79, 0.25, 1.31], "O97": [3.31, -0.1, 1.78], "O63": [2.18, 1.21, -2.8], "O67": [-0.64, 2.33, -3.75], "O191": [-2.37, 0.88, 2.75], "O243": [1.82, -1.56, -2.81], "Ga1": [-2.39, 1.98, -3.0], "Si165": [2.64, 2.69, -2.36], "In30": [-2.24, -2.96, -2.67], "O123": [-0.61, -2.55, -4.0], "O215": [2.98, 1.25, 4.01], "O130": [0.79, 0.11, -4.93], "Zn52": [-0.28, 4.03, -2.74], "Si151": [1.27, -4.6, -1.53], "O236": [0.9, -3.09, 4.13], "In36": [2.93, -0.27, -4.14], "Ga14": [-0.28, -1.33, -5.35], "O207": [2.66, -4.42, -2.36], "Zn53": [2.21, -3.25, -3.82], "In37": [0.13, 2.55, -5.67], "O104": [0.71, 0.88, 6.29], "O202": [-2.48, -4.69, -4.17]}, "top, those over 0.1 Å from the start": {"H247": [0.0, 0.0, 0.0], "H246": [0.33, -0.25, -0.78], "Si149": [-1.52, -0.35, -0.63], "O200": [-2.0, -0.09, 0.86], "O194": [-1.71, 0.81, -1.68], "O107": [-1.55, -1.84, -1.05], "Si174": [1.49, -1.63, -1.67], "O116": [2.46, -1.28, -0.39], "Zn56": [0.47, 0.44, -2.85], "O244": [0.92, -3.12, -1.29], "O177": [1.96, 2.88, -0.96], "Si161": [3.15, -1.64, 1.0], "Si144": [-3.41, 0.33, 1.53], "O97": [3.36, -0.2, 1.73], "O63": [2.37, 1.2, -2.91], "O67": [-0.56, 2.03, -3.61], "O191": [-2.86, 1.0, 2.91], "O243": [2.39, -1.82, -3.01], "Si165": [2.59, 2.72, -2.46], "In30": [-2.14, -2.94, -2.64], "O123": [-0.52, -2.51, -3.97], "O215": [2.84, 1.23, 3.91], "O130": [0.91, 0.09, -4.91], "Zn52": [-0.27, 3.99, -3.17], "Si151": [1.28, -4.64, -1.7], "O236": [0.79, -3.07, 4.16], "In36": [3.09, -0.32, -4.24], "Ga14": [-0.15, -1.34, -5.35], "O207": [2.71, -4.67, -2.46], "Zn53": [2.72, -3.5, -4.0], "In37": [0.27, 2.21, -5.54], "O104": [0.57, 0.87, 6.3]}, "end, those over 0.1 Å from the start": {"H247": [0.14, 0.14, -0.05], "H246": [0.65, -0.86, -1.79], "Si149": [-1.19, -0.12, -0.62], "O200": [-2.17, 0.57, 0.42], "O194": [-1.34, 0.72, -2.04], "O107": [-1.53, -1.66, -0.85], "Si174": [1.68, -1.87, -1.54], "O116": [2.65, -1.41, -0.35], "O244": [0.97, -3.27, -1.15], "O177": [2.05, 2.72, -0.84], "Si161": [3.28, -1.68, 1.1], "Si144": [-3.43, 0.51, 1.4], "O97": [3.37, -0.21, 1.77], "O63": [2.21, 1.06, -2.81], "O67": [-0.66, 2.26, -3.9], "O191": [-2.81, 1.0, 2.82], "O243": [2.46, -1.93, -2.94], "Si165": [2.63, 2.56, -2.37], "In30": [-2.02, -2.76, -2.44], "O123": [-0.56, -2.62, -3.95], "O215": [2.87, 1.22, 3.96], "O130": [0.9, -0.07, -4.84], "Zn52": [-0.23, 3.92, -2.92], "Si151": [1.31, -4.77, -1.66], "In36": [3.01, -0.36, -4.22], "Ga14": [-0.21, -1.43, -5.33], "O207": [2.71, -4.7, -2.46], "Zn53": [2.55, -3.53, -4.05], "In37": [0.17, 2.54, -5.77], "O202": [-2.47, -4.99, -4.37]}}, "other_routes_in_r²SCAN": ["Its top lies 0.23 eV over the given one's, and in it Si149–Si174 also breaks."], "run_times": ["r²SCAN relaxation in our DFT code (245 atoms): 102 s on 16 vCPUs (AMD EPYC).", "r²SCAN single point with a search for lower states in our DFT code, 5 runs (244 to 246 atoms): 126 to 217 s each on 16 vCPUs (AMD EPYC).", "sketches of the reaction's routes from a model of springs: 6 s on 2 vCPUs (AMD EPYC).", "searches for saddles and their ends with a learned potential, and not DFT (246 atoms): 44 s on one shared H100.", "r²SCAN single point in our DFT code, 3 runs (246 atoms): 45 to 139 s each on 16 vCPUs (AMD EPYC).", "r²SCAN relaxation of a reaction's end in our DFT code, 7 runs (244 to 246 atoms): 111 to 258 s each on 16 vCPUs (AMD EPYC, Intel Xeon).", "search of the reaction's routes with the learned potential PET-MAD (246 atoms): 1,081 s on 16 vCPUs (AMD EPYC).", "r²SCAN elastic band in our DFT code, 2 runs (246 atoms): 1,967 to 5,544 s each on 16 vCPUs (AMD EPYC, Intel Xeon).", "HSE06 relaxation in our DFT code (245 atoms): 22 s on one H200.", "HSE06 single point with a search for lower states in our DFT code, 5 runs (244 to 246 atoms): 36 to 39 s each on one H200.", "HSE06 relaxation of a reaction's end in our DFT code, 3 runs (244 to 246 atoms): 17 to 21 s each on one H200.", "HSE06 elastic band in our DFT code (246 atoms): 153 s on one H100.", "HISS single point with a search for lower states in our DFT code, 4 runs (245 to 246 atoms): 52 to 70 s each on one H200.", "HISS single point with a search for lower states in our DFT code (244 atoms): 51 s on one H100.", "RPBE single point with a search for lower states in our DFT code, 5 runs (244 to 246 atoms): 87 to 163 s each on 16 vCPUs (AMD EPYC).", "r²SCAN+rVV10 single point with a search for lower states in our DFT code, 5 runs (244 to 246 atoms): 108 to 200 s each on 16 vCPUs (AMD EPYC).", "r²SCAN displacements of hydrogen in our DFT code, 3 runs (246 atoms): 486 to 527 s each on 16 vCPUs (AMD EPYC)."]}